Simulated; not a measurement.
{"what": "Modifying a surface, as before an etch: added O, on bare Al(111)", "coverage": "3 O atoms in the cell, which is 3.6 per nm², or 1/4 for each (1×1) cell of the unreconstructed face", "series": "The coverage changes, through 1, 3, 4, 6, 9, 12, 18 and 24 in the cell.", "method": "Plane-wave PAW DFT in our DFT code, with a smooth cutoff centred on 570 eV, a shifted 4×4 mesh, a dipole correction, and Gaussian smearing of 0.2 eV, extrapolated to zero. Slabs and gases were relaxed in r²SCAN+rVV10. RPBE and rev-vdW-DF2 are single points on the r²SCAN+rVV10 structures and lattice, and of those only rev-vdW-DF2 has dispersion. The cell keeps the untreated lattice, so a modified layer can be strained. Energies have no zero-point, thermal or spin–orbit terms, and none is a barrier. Each slab's energy had a search for lower electronic states, spin-polarised ones included. Each gas is the lowest of a few shapes, in each functional's own lowest spin, which needn't be the measured ground state.", "starting_surface": "Al₆₀, over 82.7 Å². The slab was cut from the bulk crystal, with 5 atomic layers. The lowest 2 are held at the bulk's places.", "search": "Basin hopping with short anneals, on the learned potentials PET-MAD-XS and PET-MAD-S (1.6), which have no spin, tried 7,258 structures, with the added atoms on the surface, in its bonds and beneath it. The lowest structures with other added elements were also tried here, first on a learned potential. The surface's own atoms could move, but none was added or lost. A structure didn't count if a molecule had come off, if two like added atoms had bonded, if one lay among the held atoms, or if it stood over 6 Å above the starting top. DFT calculated 16 of them and relaxed 4, with PET-MAD-S choosing the optimiser's steps. DFT ranked them without spin, apart from the few that had a search for lower states. The lowest in this cell needn't be the real surface's form, nor one that it can reach.", "known_errors": "This kind's check against measurements passed for structures, and missed for energies and levels. In r²SCAN+rVV10, 25 bond lengths of adatoms on metals, Si and Ge were off by a mean 1.3% (0.03 Å), and the commonest site was right in all 30 layers, though for I on Ni(100) the lowest structure was a rebuilt one, and not the measured overlayer. It overbound H, O, Cl and I on metals by a mean 12% of the bond to the free atom (0.41 eV in 14 cases, against a mark of 8%), and by 28% in the four with a halogen. On those 14, rev-vdW-DF2 erred by 12% and RPBE by 5%. They take the lowest calculated coverage, which can be below the measured one. In r²SCAN+rVV10, eight changes of a work function, ionisation energy or electron affinity were off by a mean 38% (0.51 eV, against a mark of 25%), and 11 of 12 measured signs were right. The largest error was 87% (2.6 eV), for O on diamond, where the search found a rebuilt layer that the real surface needn't have. Against nine measured enthalpies of reactions among main-group gases, the bare electronic energies were off by a mean 2% (0.16 eV) in r²SCAN+rVV10, 8% in RPBE, 5% in rev-vdW-DF2 and 2% in HSE06. Against four of tungsten's fluorides, which also lack spin–orbit coupling, r²SCAN+rVV10 overbound by a mean 7% (0.9 eV). Removal energies haven't been checked against measurements, and aren't etch rates. They can jump by several eV between coverages, with how well the hole heals. Of about 1,600 whose remaining atoms another calculation also reached, a fifth were over 10% lower with the rest in its lowest known form. RPBE's removal energies can be far below the others'. In one test each on Si, TiN and HfO₂, relaxing the slabs in RPBE at its own volume raised them by 1, 5 and 19% (up to 0.65 eV), which closed under a fifth of that difference. A second search, twice as hard and from another seed, ended over 0.05 eV a cell above or below the first in 3 of 78 plain overlayers, and in 33 of 76 rebuilt layers. Those 33 differed by a median 3% of the mean reaction energy (0.04 eV), and four by over 10%. On the same structures and one k-point, VASP differed from our DFT code by a mean 0.7% in both 173 reaction energies (0.01 eV) and 100 removal energies (0.03 eV).", "lowest_structure_in_r²SCAN+rVV10": "The added atoms lie on the surface, and break none of its back bonds.", "reaction_energies_eV (negative is downhill)": [{"reaction": "1/2 O₂(g) → O(surface)", "mean_from_the_starting_surface": {"r²SCAN+rVV10": -4.79, "RPBE": -4.03, "rev-vdW-DF2": -4.59}, "methods_on_its_sign": "they agree", "mean_from_1_to_3_in_the_cell": {"r²SCAN+rVV10": -4.9, "RPBE": -4.12, "rev-vdW-DF2": -4.69}}, {"reaction": "O(g) → O(surface)", "mean_from_the_starting_surface": {"r²SCAN+rVV10": -7.62, "RPBE": -6.92, "rev-vdW-DF2": -7.67}, "methods_on_its_sign": "they agree"}, {"reaction": "H₂O(g) → O(surface) + H₂(g)", "mean_from_the_starting_surface": {"r²SCAN+rVV10": -2.31, "RPBE": -1.67, "rev-vdW-DF2": -2.16}, "methods_on_its_sign": "they agree"}], "taking_off_an_atom": {"about": "The energy to take one atom of the surface into the gas, alone or with ligands from within 5 Å. PET-MAD-S ranked up to 12 unlike atoms that have enough within that reach, mostly with only their own and the nearest others, and DFT relaxed what the easiest of those left behind. That had no further search, so each value is an upper bound on its reaction's energy in this cell. A lone atom was taken from a modified site. Bonds and moves are net changes, since a like atom can drop into the hole. Only these products were tried.", "from_this_surface": [{"leaves_as": "Al(g)", "its_unpaired_electrons_in_r²SCAN+rVV10": 1, "energy_eV": {"r²SCAN+rVV10": 4.91, "RPBE": 4.11, "rev-vdW-DF2": 4.3}, "methods_on_the_sign": "they agree", "bonds_cut": {"Al–Al": 9, "Al–O": 1}, "atoms_tried": 2, "largest_move_of_the_rest_Å": 0.12}, {"leaves_as": "AlO(g)", "its_unpaired_electrons_in_r²SCAN+rVV10": 1, "energy_eV": {"r²SCAN+rVV10": 6.68, "RPBE": 5.35, "rev-vdW-DF2": 5.86}, "methods_on_the_sign": "they agree", "bonds_cut": {"Al–Al": 9, "Al–O": 2}, "its_ligands": "It had 1 of its 1 ligand already.", "atoms_tried": 3, "largest_move_of_the_rest_Å": 0.18}], "from_the_starting_surface": [{"leaves_as": "Al(g)", "its_unpaired_electrons_in_r²SCAN+rVV10": 1, "energy_eV": {"r²SCAN+rVV10": 4.39, "RPBE": 3.73, "rev-vdW-DF2": 3.83}, "methods_on_the_sign": "they agree", "bonds_cut": {"Al–Al": 9}, "atoms_tried": 1, "largest_move_of_the_rest_Å": 0.04}]}, "the_modified_layer": {"about": "All in r²SCAN+rVV10, as means over each group. For the surface's own atoms, two numbers are the values before and after the modification. Bonds are judged by distance. A back bond joins two of the starting surface's atoms, other than H and terminal groups, and counts as broken once it's 25% longer or another atom has gone into it. ICOHP (more negative for a stronger covalent bond, and not a bond energy) and the bond order ICOBI come from our DFT code's own, still provisional projection, and compare only between bonds of the same elements. Bader's charges are left out where their basins are in doubt. Löwdin's depend on the projection, and show only trends.", "added_atoms": [{"atoms": "3 O, bonded to 3 Al, in an fcc hollow", "height_over_those_Å": 0.69, "Bader_charge_e": -1.82, "Löwdin_charge_e": -0.81, "O–Al": {"length_Å": 1.824, "ICOHP_eV": -5.18, "ICOBI": 0.5}}], "lowest_and_highest_added_atom_over_the_starting_top_Å": [0.76, 0.76], "mean_distance_to_the_nearest_like_added_atom_Å": {"O": 2.83}, "the_surface's_atoms": [{"atoms": "3 Al, bonded to 1 O of the added atoms", "rise_Å": -0.01, "Bader_charge_e": [0.01, 0.68], "change_of_Löwdin_charge_e": 0.36, "back_bonds_an_atom": {"before": 9.0, "kept": 9.0}, "kept_back_bonds": {"to": "Al", "length_Å": [2.833, 2.835], "ICOHP_eV": [-1.97, -1.74], "ICOBI": [0.305, 0.249]}}, {"atoms": "3 Al, bonded to 2 O of the added atoms", "rise_Å": 0.12, "Bader_charge_e": [0.01, 1.4], "change_of_Löwdin_charge_e": 0.67, "back_bonds_an_atom": {"before": 9.0, "kept": 9.0}, "kept_back_bonds": {"to": "Al", "length_Å": [2.833, 2.914], "ICOHP_eV": [-1.97, -1.35], "ICOBI": [0.305, 0.178]}}], "broken_back_bonds_in_the_cell": 0}, "levels_eV": {"work_function_before_and_after": {"r²SCAN+rVV10": [4.19, 4.12], "RPBE": [4.02, 3.95], "rev-vdW-DF2": [4.24, 4.21]}, "its_change": {"r²SCAN+rVV10": -0.07, "RPBE": -0.07, "rev-vdW-DF2": -0.03}}, "other_structures": {"others_that_r²SCAN+rVV10_relaxed_to_within_0.01_to_0.2_eV_a_cell": 2, "some_with_other_sites_or_bonds (which needn't be the next lowest)": [{"r²SCAN+rVV10_energy_above_this_one_eV_a_cell": 0.38, "added_atoms": "3 O bonded to 3 Al. Broken bonds of the surface's own: 40. New ones: 38."}]}, "structure": {"about": "Relaxed in r²SCAN+rVV10, in Cartesian Å, and without its 36 deepest atoms.", "cell": [[9.77, 0.0, 0.0], [-4.885, 8.461, 0.0], [0.0, 0.0, 29.0]], "added": ["O 2.45 7.05 12.06", "O 4.88 0.01 12.06", "O -0.01 5.64 12.05"], "others": ["Al 6.58 0.12 11.42", "Al 1.69 5.52 11.41", "Al -0.95 7.05 11.41", "Al 4.10 7.06 11.28", "Al 4.06 1.45 11.28", "Al -0.84 4.20 11.28", "Al 4.11 4.17 11.25", "Al 1.55 0.00 11.25", "Al -0.79 1.48 11.25", "Al 6.56 2.88 11.25", "Al 1.66 2.76 11.24", "Al 6.44 5.64 11.24", "Al 0.81 7.05 8.96", "Al 3.25 5.63 8.95", "Al 5.71 1.41 8.95", "Al 8.14 0.01 8.95", "Al -1.64 8.45 8.95", "Al 0.82 4.22 8.94", "Al -1.64 5.64 8.94", "Al 3.26 2.80 8.91", "Al 5.68 7.05 8.91", "Al -1.62 2.83 8.91", "Al 5.70 4.22 8.91", "Al 0.81 1.41 8.91"]}, "run_times": ["r²SCAN+rVV10 relaxation of the starting surface in our DFT code, with other functionals' single points (60 atoms): 284 s on 16 vCPUs (AMD EPYC).", "r²SCAN+rVV10 relaxations of a gas in our DFT code, with other functionals' single points, 6 runs (1 to 3 atoms): 29 to 1,029 s each on 8 vCPUs (AMD EPYC).", "relaxations with the treatment undone, on the learned potential PET-MAD-S (1.6): 28 s on 32 vCPUs (AMD EPYC).", "r²SCAN+rVV10 relaxations of the surfaces that products leave behind, in our DFT code, with other functionals' single points, 2 runs (59 to 62 atoms): 225 to 620 s each on 32 vCPUs (AMD EPYC, Intel Xeon).", "basin hopping on the learned potentials PET-MAD-XS and PET-MAD-S (1.6), 2 runs (63 atoms): 591 to 664 s each on 16 vCPUs (AMD EPYC).", "r²SCAN+rVV10 relaxations of a coverage's candidates in our DFT code, with other functionals' single points (63 atoms): 826 s on 32 vCPUs (AMD EPYC).", "relaxations with a learned potential, and not DFT (63 atoms): 1 s on one shared H100."]}